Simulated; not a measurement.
{"formula": "PrAs2", "space_group": "P2_1/c", "property": "dielectric response", "method": {"name": "r²SCAN perturbation theory, at 0 K", "program": "our DFT code", "known_error": "In our tests against measurements, in r²SCAN, electronic permittivities of main-group and closed-shell compounds were typically 4% too high (65 crystals), and static ones from 20 to 40 were 16% off (20, mostly measured at room temperature), but no tested crystal had 4f in the core without being an oxide."}, "notes": ["The indices and the reflectance, at normal incidence, hold well below the gap and above the vibrations, and the polarisability is by Clausius and Mossotti's relation. A single permittivity is a mean over directions, and the single index and the reflectance follow from the mean electronic permittivity. The principal indices are listed lowest first, and the birefringence is their spread.", "Tensors have x along a and y in the plane of a and b, and a Born tensor is that of the atom at its site's listed position, with a row for each direction of the field. An element's sites are numbered in the structure's order.", "The listed frequencies are harmonic, at Γ and transverse, with each degenerate set given once. Stability away from Γ wasn't calculated.", "The remaining notes are on the crystal's structure and ground state.", "Pr is calculated as trivalent, with its 4f electrons held in the core, so their moment and levels are left out. Its PAW file is pslibrary's, regenerated with an added f projector that was set by agreement with VASP."], "caution": "Some of these results are doubtful; see the notes after them.", "structure": {"cell": {"a": 4.181, "b": 6.936, "c": 10.625, "beta": 106.41}, "sites": [["Pr", "4e", 0.0872, 0.1889, 0.3584], ["As", "4e", 0.2808, 0.6229, 0.4516], ["As", "4e", 0.4638, 0.146, 0.6682]], "relaxed_in": "r²SCAN", "starting_structure": "a calculated one from the Materials Project"}, "values": {"static_permittivity": 23.5, "electronic_permittivity": 17.4, "ionic_permittivity": 6.11, "refractive_index": 4.17, "principal_refractive_indices": [3.935, 4.135, 4.417], "birefringence": 0.482, "reflectance_below_the_gap": 0.376, "electronic_polarisability_Å3_per_formula_unit": 14.9, "static_permittivity_tensor": [[26.1, 0, 5.0], [0, 21.6, 0], [5.0, 0, 22.7]], "electronic_permittivity_tensor": [[18.4, 0, 1.8], [0, 17.1, 0], [1.8, 0, 16.6]], "born_charges_e": [{"site": "Pr", "mean": 3.53, "tensor": [[3.79, 0.06, 1.07], [-0.04, 3.07, 1.13], [0.88, 0.02, 3.73]]}, {"site": "As1", "mean": -1.03, "tensor": [[-0.56, 0.02, -0.34], [-0.02, -0.93, -0.81], [-0.38, -0.93, -1.61]]}, {"site": "As2", "mean": -2.5, "tensor": [[-3.23, 0.21, -0.72], [-0.1, -2.15, -0.57], [-0.5, -0.24, -2.12]]}], "infrared_active_frequencies_cm-1": [73, 79, 103, 110, 118, 119, 119, 134, 155, 163, 165, 167, 168, 225, 229], "permittivity_that_each_adds": [0.3, 0.0, 0.18, 0.17, 0.2, 0.02, 0.38, 0.0, 2.41, 0.43, 0.0, 1.11, 0.8, 0.02, 0.09], "other_optical_frequencies_cm-1": [72, 77, 86, 95, 111, 117, 127, 128, 144, 154, 157, 165, 169, 173, 223, 224, 229, 231], "highest_polar_longitudinal_frequency_cm-1": 231}, "ground_state": {"method": "r²SCAN", "program": "our DFT code", "energy_above_hull_meV_per_atom": 15, "magnetic_order_without_4f_moments": "none"}, "notes_on_the_results": {"notes": ["The k-mesh may be coarse for the vibrations. It wasn't refined further, since a small error in their forces would change the static permittivity by under 4%.", "The least direct gap is only 0.83 eV in r²SCAN, whose gaps are usually too narrow, so the electronic permittivity and the figures that grow with it may be too large. In our tests r²SCAN's ε∞ was 7% above measurement in GaAs, but 29% in Cu₂O, whose band edge has d states.", "Of the 6.11 that the ions add to the mean permittivity, 2.41 comes from the vibration at 155 cm⁻¹ (kinetic energy 63% As and 37% Pr), 1.11 from that at 167 cm⁻¹ (66% As and 34% Pr) and 0.80 from that at 168 cm⁻¹ (58% As and 42% Pr). The lowest vibration that adds 0.1 or more is at 73 cm⁻¹ (73% As and 27% Pr), and adds 0.30. The polar vibrations' mean frequency, weighted by what each adds and taken over inverse squares, is 139 cm⁻¹.", "The lowest optical vibration's kinetic energy is 63% Pr and 37% As, and the highest one's 98% As.", "With so narrow a gap the electronic permittivity can be far off.", "The structure's symmetry forbids piezoelectricity.", "The remaining notes are on the crystal's structure and ground state.", "Learned potentials relaxed some other structures of this formula and put them higher, and DFT didn't calculate them, so one may still be lower.", "In r²SCAN, a gap as narrow as this crystal's is often half the real one, or less."]}, "run_times": {"this_property": ["Our DFT code, r²SCAN DFPT Γ-point phonons, permittivity and Born charges with their ground state (12 atoms, 72 k-points, 384-point k-mesh for the field's response in a reduced basis): 9.5 min on 16 vCPUs (AMD EPYC).", "Our DFT code, r²SCAN DFPT permittivity and Born charges with their ground state (12 atoms, 300 k-points, 4,000-point k-mesh for the field's response in a reduced basis): 25 min on 32 vCPUs (Intel Xeon).", "Together these used 16 vCPU-hours."]}}